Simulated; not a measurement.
{"formula": "CaScAu4", "space_group": "P4/mmm", "property": "optical response and colour of a metal", "method": {"name": "r²SCAN", "program": "dft", "known_error": "In our tests on 21 metals, its reflectance near 633 nm missed the measured one by 4 percentage points in the median, but by 19 to 28 in copper, TiN and AuAl₂, and in an earlier test by 38 in VN."}, "notes": ["The spectrum is that of independent particles, without local fields or spin–orbit coupling. The free electrons' damping isn't calculated, but taken as 0.1 eV. The transitions between bands are smeared by 0.1 eV, and their lifetimes, which would smooth peaks and dips, are left out.", "A reflectance is a flat surface's at normal incidence, and the colour is that of its mirror reflection in daylight. They and ε are means over polarisations. The film is free-standing and has that mean ε, and the sunlight is AM1.5G. The sphere is far smaller than the wavelength, and a value for a range is a mean over photon energy. The dip is the lowest clear local minimum from 390 to 750 nm, and its place is only rough.", "r²SCAN puts the filled d bands of Au too high, so any transitions from them begin too low, in a true metal by some tenths of an eV.", "The lowest plasmon is taken as the first energy at which ε₁ rises through zero with an ε₂ under 2, or under 5 if that zero is sharp. The strongest peak of energy loss can lie far higher. Over 8 eV ε₁ often grazes zero, so the plasmon can be many eV wide, and another zero could have counted. Its energy hasn't been tested against measurement."], "values": {"unscreened_plasma_energy_of_free_electrons_eV": 4.67, "least_unscreened_plasma_energy_over_polarisations_eV": 4.42, "polarisation_of_plasmon_and_onset": "along c", "lowest_plasmon_eV": 11.38, "interband_onset_eV": null, "reflectance_percent": {"450 nm": 43, "550 nm": 50, "633 nm": 44, "650 nm": 45}, "permittivity_at_633_nm": {"ε1": 3.3, "ε2": 13}, "dip_in_reflectance": {"wavelength_nm": 400, "reflectance_percent": 35}, "interband_ε2": {"0.5 eV": 16, "0.75 eV": 17, "1 eV": 16, "1.25 eV": 17, "1.5 eV": 21, "2 eV": 14, "3 eV": 8.7, "5 eV": 10}, "colour_CIELAB": {"L*": 75, "a*": -7, "b*": 6, "C*": 9}, "sunlight_absorbed_by_an_opaque_piece_percent": 48, "daylight_through_a_10_nm_film_percent": 28, "width_of_hyperbolic_range_eV": 0.0, "absorption_of_a_small_sphere_in_water_um2_per_um3": {"400 to 700 nm": 20, "700 to 1350 nm": 6.9}, "mean_interband_ε2_from_800_to_2500_nm": 17}, "structure": {"cell": {"a": 3.627, "c": 8.978}, "sites": [["Ca", "1a", 0, 0, 0], ["Sc", "1d", 0.5, 0.5, 0.5], ["Au", "2g", 0, 0, 0.3424], ["Au", "2h", 0.5, 0.5, 0.1761]], "relaxed_in": "r²SCAN", "starting_structure": "a calculated one from the Alexandria database"}, "ground_state": {"method": "r²SCAN", "program": "dft", "energy_above_hull_meV_per_atom": 68, "magnetic_order": "none"}, "notes_on_the_results": {"notes": ["The free electrons' plasma energy is 4.67 eV (4.4 across c and 5.1 along c). The plasmon is given for light polarised along c, where the crystal conducts best. That polarisation's ε₁ first rises through zero at 1.95 eV, but with an ε₂ of 11 that is too damped to count as a plasmon. The lowest zero that is sharp, or has little loss, is the plasmon at 11.38 eV.", "Up to 8 eV, the mean ε₂ of the transitions between bands has local peaks of 21 at 1.5 eV and 17 at 2.2 eV. For light polarised along c, the ε₂ of the transitions between bands is already over 1 at 0.3 eV, the lowest energy that is looked at, so no onset is given. A clear window, in which it stays under 1 just above the plasmon, is looked for only where the plasmon lies under 5 eV.", "Between 0.5 and 5 eV, a small sphere of it in water absorbs with its most prominent peak at 2.88 eV, where its cross-section for each volume is 29 μm² per μm³ and ε is −0.18 + 8.0i for the polarisation that absorbs most. By 5 eV that cross-section has risen further, to 52. The sphere's plasmon needs ε₁ near −3.5 and a small ε₂.", "From 1.00 eV to 1.64 eV, ε₁ is negative for one polarisation and positive for another, and that is the widest of several such stretches. But to count as hyperbolic it has to be larger in size than ε₂ in both, and no such range is 0.05 eV wide. Within that stretch it comes nearest at 1.18 eV, where ε is 5.2 + 17i across c and −5.8 + 19i along c."]}, "run_times": {"this_property": ["r²SCAN single point with independent-particle optics (6 atoms, 486 k-points, 95 bands, k·p interpolation between the k-points): 58 s on 4 vCPUs (AMD EPYC)."]}}